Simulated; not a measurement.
{"subject": "A step of wet etching: the In–Sb bond of InCl₂(H₂O)–SbH₂, attacked in water by OH⁻, with 3 further water molecules", "context": "The cluster is a free molecule that stands for one site of InSb, with no lattice to hold it. A metal starts with at most four neighbours here, fewer than it has in many solids, and so may react far more easily than its film. Its levels include its uptake of water, which is taken to be fast, so they aren't like for like with a nonmetal's. It can take up only the case's own few waters, which it shares with any second metal, so it may still have too few. The etchant is met in TMAH, KOH and ammonia baths. Clusters and etchants are crossed systematically, so this needn't be a workable etch, and one step's rate isn't a film's etch rate.", "cluster_smiles": "[OH2]->[In:1]([Cl])([Cl])[SbH2:2]", "etchant_smiles": "[OH-:3]", "numbered_atoms": "1 is the centre, 2 leaves it, and 3 or an atom like it attacks. Protons on N, O, S and halogens are free to move, so the names are of the starting forms.", "total_charge": -1, "method": {"search": "A learned potential (OrbMol-v2), with a correction for the solvent that we fitted to DFT, searched at random for the complexes, intermediates and saddles, with protons passing directly or by way of the other molecules. It kept only paths on which the named etchant breaks the named bond, though a water may bind the centre too, and which leave the cluster's other bonds whole. So an attack by another of the molecules, on another bond or on a capping group may be faster. Most of that search ran on a quicker network that we taught to copy the potential, which then refined the lowest. A second search tried more of the waters on each metal, and other ways of sharing them and their protons, at the minima and saddles of the likelier paths, and a third did so again at those that then seemed to decide the barrier. DFT converged those that seemed clearly lower, and ωB97M-V chose among them. B3LYP-D4 binds each of a metal's ligands about 10 kJ/mol more weakly than ωB97M-V. That, and its liking for H₃O⁺, were then allowed for in choosing those forms, the paths and the side wells. All structures are closed shells, so no path by way of radicals, or of the solid's own electrons and holes, was searched.", "structures_and_vibrations": "B3LYP-D4 in PySCF, in a C-PCM continuum of water with SMD's radii (but at least 2 Å for metals), then converged the lowest candidates, followed each saddle downhill to both its ends by relaxations in short steps, and gave the vibrations, by differences of its forces. Its basis is def2-SVP on H to F, and def2-TZVP on heavier atoms without the main groups' f functions, with diffuse functions on N, chalcogens and halogens. Every structure, vibration and energy here is from DFT or beyond. ", "energies": "Final energies are single points by PySCF, in the def2-TZVPD basis with density fitting, in SMD's continuum of water at 25 °C, with SMD18's radii for Br and I and at least 2 Å for each metal. Elements past Kr have def2's scalar-relativistic core potentials, and there is no other relativity, no spin–orbit coupling and no counterpoise correction. The second continuum is C-PCM, with 1.2 times the van der Waals radii (1.32 Å for H, and at least 2.4 Å for metals) and no surface tensions. The values in a vacuum are on the same structures. There most ions with two or more negative charges don't bind their last electrons, which only the basis holds in. CCSD(T) is a composite estimate of its basis limit in a vacuum, with ωB97M-V's solvation energy added: Hartree–Fock in quadruple zeta, MP2's correlation extrapolated from triple and quadruple zeta (both by PySCF), and Psi4's DLPNO-CCSD(T) less its local MP2 in triple zeta, with its normal cut-offs, but for a tight one on pairs and looser ones on triples. The bases are jun-cc-pV(n+d)Z for H, B to F and Al to Cl, cc-pwCVnZ for the d block, and aug-cc-pwCVnZ less its highest diffuse shell for the heavier p block, with core potentials from Cu on. The d block's outer cores and the heavier p block's d shells are correlated, and other cores are frozen. On 14 small reactions of ours, the local approximation was 0.014 eV (0.6% of their mean size) from canonical CCSD(T) on average, and at most 0.04 eV (3%), and bound every complex a little too weakly.", "charges_and_bond_orders": "Charges, Wiberg's bond orders (both in intrinsic atomic orbitals) and frontier levels are ωB97M-V's in SMD. Atoms are numbered by their lines in that point's own structure, and angles are in degrees.", "free_energies": "A free energy adds to each method's energy the zero-point and thermal terms of a rigid rotor and harmonic oscillator, with Grimme's free-rotor entropy for soft modes, at 1 mol/L. Each state is the lowest arrangement that was found for it, with no symmetry number or entropy of conformers, so values are for one bond. Changes of conformer and of hydrogen bonds, the moves of protons away from an intermediate's centre or within the reactants' and products' complexes, and a metal's uptake of water are all taken to be fast.", "barriers_and_rates": "The barrier is the largest rise in free energy along the path, from the separate reactants, their complex, or any intermediate that is reached before that rise's top. B3LYP-D4, with estimated thermal terms, judges which minima off the path are so reached. But where such a minimum seemed deep enough to raise the barrier, and its way in lay within about 30 kJ/mol of that top, ωB97M-V at 25 °C settles it for all methods. Every method's barrier is along the path that is lowest by ωB97M-V, which needn't be its own lowest. Rates are Eyring's, with no tunnelling or recrossing. The continuum is that of pure water at 25 °C at every temperature, which is a rough stand-in for a hot or concentrated bath, and its own entropy is counted in the energy. Bringing molecules together costs a gas's entropy here, so a barrier from the separate reactants probably grows too fast with temperature, by roughly 15 kJ/mol in 100 K, and these rates give no reliable activation energy."}, "known_errors": "These calculations missed their check against measurements, in every method. On 31 measured rates of molecules in water, ωB97M-V's barriers are 13 kJ/mol (17%) off on average, which is over a hundredfold in rate. It orders 49 of 53 clearly different pairs of molecules' rates rightly, but its differences are about as far off as the measured ones are large. Against 19 etch rates of Si, Ge and their compounds, each taken as one site's barrier, it's 27 kJ/mol (30%) off, and orders only 16 of 21 clear pairs rightly, so it doesn't predict selectivities. Its 22 activation energies are 30 kJ/mol (51%) too low on average. No molecule tested an oxidation, fluoride's attack on Si, or any bond of Si or Ge but Si–O, and nothing tested HfO₂, ZrO₂, a low-k film or any III–V compound but AlN. For metals, ωB97M-V's barriers are 15 kJ/mol (29%) too low on average for eight exchanges on dissolved Al and Ga. Against nine etch rates of metals' oxides they are 44 (54%) too low, and order only 8 of 14 clear pairs rightly. Water's own path also runs in such a bath, so a barrier above water's doesn't mean that this etchant slows the step. In our own tests, three new searches in place of the one, with an earlier and less thorough way of following them up, moved 102 barriers by 4 kJ/mol (6%) on average, 13 of them by over 10, and by at most 26. Converging and vibrating the structures again in a triple-zeta basis on every atom moved 21 smaller cases' barriers by 1.2 kJ/mol (1.4%) on average, and by at most 4. The forces leave out the grid's response. Adding it, on a finer grid, moved 34 structures' free energies by 0.3 kJ/mol on average (0.4% of a typical barrier), and by at most 3.", "separate_reactants": {"about": "The zero of every level is the cluster alone at 1 mol/L, and the etchant together with its waters at 1 mol/L, each in the continuum. Its metal has taken up no more water there, so the other levels include any that it then binds.", "cluster": {"centre": "In2", "centre's_charge": 0.97, "centre's_neighbours": [{"atoms": "In2–Sb5", "group": "SbH₂, which leaves", "length_ang": 2.784, "bond_order": 1.0, "charge": 0.18}, {"atoms": "In2–O1", "group": "OH₂", "length_ang": 2.32, "bond_order": 0.25, "charge": -0.72, "hydrogen_bonds_accepted": 0, "angle_from_the_leaving_atom": 109}, {"atoms": "In2–Cl3", "group": "Cl", "length_ang": 2.46, "bond_order": 0.66, "charge": -0.56, "hydrogen_bonds_accepted": 0, "angle_from_the_leaving_atom": 124}, {"atoms": "In2–Cl4", "group": "Cl", "length_ang": 2.456, "bond_order": 0.66, "charge": -0.56, "hydrogen_bonds_accepted": 0, "angle_from_the_leaving_atom": 125}], "highest_filled_eV": -8.753, "lowest_empty_eV": 0.06, "imaginary_modes_counted_as_real_per_cm": ["52i"]}, "etchant_with_its_waters": {"molecules": "OH⁻ + 3 H₂O", "highest_filled_eV": -9.85}}, "mechanism": "hydrolysis, in which the metal's uptake of water isn't counted as a step of its own", "lowest_path_found": [{"point": "the reactants' complex", "molecules": "InSbH₃OCl₂⁻ + 4 H₂O", "free_energy_at_25_C_kJ_per_mol": {"ωB97M-V": -36.7, "PBE0-D3(BJ)": -36.7, "r²SCAN-D4": -37.1, "LC-ωPBE-D3(BJ)": -35.8, "ωB97M-V in C-PCM": -55.3}, "energy_without_thermal_terms_by_ωB97M-V_kJ_per_mol": -111.7, "centre": "In2", "centre's_charge": 0.96, "centre's_neighbours": [{"atoms": "In2–Sb5", "group": "SbH₂, which leaves", "length_ang": 2.783, "bond_order": 0.96, "charge": 0.1}, {"atoms": "In2–O1", "group": "OH", "length_ang": 2.12, "bond_order": 0.46, "charge": -0.91, "hydrogen_bonds_accepted": 2, "angle_from_the_leaving_atom": 119}, {"atoms": "In2–Cl3", "group": "Cl", "length_ang": 2.517, "bond_order": 0.58, "charge": -0.57, "hydrogen_bonds_accepted": 1, "angle_from_the_leaving_atom": 113}, {"atoms": "In2–Cl4", "group": "Cl", "length_ang": 2.487, "bond_order": 0.64, "charge": -0.57, "hydrogen_bonds_accepted": 0, "angle_from_the_leaving_atom": 121}]}, {"point": "held point 1", "what": "No lower saddle was found for this part, in which In2–Sb5 breaks. In its place this is the structure relaxed with In2–Sb5 held apart, from which DFT falls to the bonded side when it's let go.", "force_left_on_that_bond_eV_per_ang": 0.02, "free_energy_at_25_C_kJ_per_mol": {"ωB97M-V": 75.2, "PBE0-D3(BJ)": 86.8, "r²SCAN-D4": 74.7, "LC-ωPBE-D3(BJ)": 78.0, "ωB97M-V in C-PCM": 46.9}, "energy_without_thermal_terms_by_ωB97M-V_kJ_per_mol": -4.2, "centre": "In2", "centre's_charge": 1.3, "centre's_neighbours": [{"atoms": "In2–Sb5", "group": "SbH₂, which leaves", "length_ang": 4.409, "bond_order": 0.08, "charge": -0.54}, {"atoms": "In2–O1", "group": "OH₂", "length_ang": 2.311, "bond_order": 0.26, "charge": -0.74, "hydrogen_bonds_accepted": 0, "angle_from_the_leaving_atom": 115}, {"atoms": "In2–Cl3", "group": "Cl", "length_ang": 2.422, "bond_order": 0.7, "charge": -0.53, "hydrogen_bonds_accepted": 0, "angle_from_the_leaving_atom": 149}, {"atoms": "In2–Cl4", "group": "Cl", "length_ang": 2.411, "bond_order": 0.71, "charge": -0.52, "hydrogen_bonds_accepted": 0, "angle_from_the_leaving_atom": 81}, {"atoms": "In2–O6", "group": "OH", "length_ang": 2.08, "bond_order": 0.51, "charge": -0.91, "hydrogen_bonds_accepted": 2, "angle_from_the_leaving_atom": 55}, {"atoms": "In2–O9", "group": "OH₂", "length_ang": 2.336, "bond_order": 0.25, "charge": -0.74, "hydrogen_bonds_accepted": 0, "angle_from_the_leaving_atom": 61}]}, {"point": "intermediate 1", "what": "an intermediate with the bond broken, and no new group other than water on the metal", "molecules": "InH₇O₄Cl₂ + SbH₂⁻ + H₂O", "free_energy_at_25_C_kJ_per_mol": {"ωB97M-V": 59.6, "PBE0-D3(BJ)": 77.5, "r²SCAN-D4": 58.5, "LC-ωPBE-D3(BJ)": 64.7, "ωB97M-V in C-PCM": 26.8}, "energy_without_thermal_terms_by_ωB97M-V_kJ_per_mol": -12.9, "centre": "In2", "centre's_charge": 1.32, "centre's_neighbours": [{"atoms": "In2–Sb5", "group": "SbH₂, which leaves", "length_ang": 4.935, "bond_order": 0.03, "charge": -0.52}, {"atoms": "In2–O1", "group": "OH₂", "length_ang": 2.323, "bond_order": 0.24, "charge": -0.75, "hydrogen_bonds_accepted": 0, "angle_from_the_leaving_atom": 84}, {"atoms": "In2–Cl3", "group": "Cl", "length_ang": 2.484, "bond_order": 0.63, "charge": -0.58, "hydrogen_bonds_accepted": 0, "angle_from_the_leaving_atom": 131}, {"atoms": "In2–Cl4", "group": "Cl", "length_ang": 2.482, "bond_order": 0.63, "charge": -0.58, "hydrogen_bonds_accepted": 0, "angle_from_the_leaving_atom": 81}, {"atoms": "In2–O6", "group": "OH", "length_ang": 2.112, "bond_order": 0.48, "charge": -0.95, "hydrogen_bonds_accepted": 1, "angle_from_the_leaving_atom": 127}, {"atoms": "In2–O7", "group": "OH₂", "length_ang": 2.301, "bond_order": 0.25, "charge": -0.73, "hydrogen_bonds_accepted": 0, "angle_from_the_leaving_atom": 43}, {"atoms": "In2–O9", "group": "OH₂", "length_ang": 2.292, "bond_order": 0.27, "charge": -0.72, "hydrogen_bonds_accepted": 0, "angle_from_the_leaving_atom": 41}]}, {"point": "saddle 1", "what": "Between the two ends of its descents, H20 moves from O9 to Sb5.", "unstable_mode_per_cm": "1275i", "that_mode_mostly_changes": ["O9–H20", "Sb5–H20"], "free_energy_at_25_C_kJ_per_mol": {"ωB97M-V": 84.9, "PBE0-D3(BJ)": 91.1, "r²SCAN-D4": 71.0, "LC-ωPBE-D3(BJ)": 84.8, "ωB97M-V in C-PCM": 53.7}, "energy_without_thermal_terms_by_ωB97M-V_kJ_per_mol": 22.9, "centre": "In2", "centre's_charge": 1.32, "centre's_neighbours": [{"atoms": "In2–Sb5", "group": "SbH₃, which leaves", "length_ang": 4.512, "bond_order": 0.04, "charge": -0.19}, {"atoms": "In2–O1", "group": "OH₂", "length_ang": 2.314, "bond_order": 0.26, "charge": -0.76, "hydrogen_bonds_accepted": 0, "angle_from_the_leaving_atom": 81}, {"atoms": "In2–Cl3", "group": "Cl", "length_ang": 2.434, "bond_order": 0.69, "charge": -0.54, "hydrogen_bonds_accepted": 0, "angle_from_the_leaving_atom": 154}, {"atoms": "In2–Cl4", "group": "Cl", "length_ang": 2.509, "bond_order": 0.61, "charge": -0.59, "hydrogen_bonds_accepted": 0, "angle_from_the_leaving_atom": 90}, {"atoms": "In2–O6", "group": "OH", "length_ang": 2.083, "bond_order": 0.52, "charge": -0.95, "hydrogen_bonds_accepted": 1, "angle_from_the_leaving_atom": 82}, {"atoms": "In2–O9", "group": "OH", "length_ang": 2.158, "bond_order": 0.37, "charge": -0.8, "hydrogen_bonds_accepted": 2, "angle_from_the_leaving_atom": 43}], "other_changing_bonds": [{"atoms": "Sb5–H20", "length_ang": 1.994, "bond_order": 0.57}, {"atoms": "O9–H20", "length_ang": 1.272, "bond_order": 0.36}], "other_imaginary_modes_counted_as_real_per_cm": ["13i"]}, {"point": "the products' complex", "molecules": "InH₄O₃Cl₂⁻ + SbH₃ + 2 H₂O", "free_energy_at_25_C_kJ_per_mol": {"ωB97M-V": 14.3, "PBE0-D3(BJ)": 36.0, "r²SCAN-D4": 16.8, "LC-ωPBE-D3(BJ)": 12.2, "ωB97M-V in C-PCM": -10.3}, "energy_without_thermal_terms_by_ωB97M-V_kJ_per_mol": -46.9, "centre": "In2", "centre's_charge": 1.3, "centre's_neighbours": [{"atoms": "In2–Sb5", "group": "SbH₃, which leaves", "length_ang": 4.126, "bond_order": 0.04, "charge": 0.35}, {"atoms": "In2–O1", "group": "OH₂", "length_ang": 2.342, "bond_order": 0.25, "charge": -0.76, "hydrogen_bonds_accepted": 0}, {"atoms": "In2–Cl3", "group": "Cl", "length_ang": 2.449, "bond_order": 0.67, "charge": -0.56, "hydrogen_bonds_accepted": 0}, {"atoms": "In2–Cl4", "group": "Cl", "length_ang": 2.532, "bond_order": 0.58, "charge": -0.61, "hydrogen_bonds_accepted": 0}, {"atoms": "In2–O6", "group": "OH", "length_ang": 2.088, "bond_order": 0.5, "charge": -0.94, "hydrogen_bonds_accepted": 1}, {"atoms": "In2–O9", "group": "OH", "length_ang": 2.09, "bond_order": 0.5, "charge": -0.95, "hydrogen_bonds_accepted": 1}]}], "barrier": {"at_25_C_kJ_per_mol": {"ωB97M-V": 121.6, "PBE0-D3(BJ)": 127.8, "r²SCAN-D4": 111.8, "LC-ωPBE-D3(BJ)": 120.6, "ωB97M-V in C-PCM": 109.0}, "range_over_the_methods_kJ_per_mol": 18.8, "that_range_as_percent_of_ωB97M-V's_barrier": 15, "by_ωB97M-V_it_runs": "from the reactants' complex to saddle 1", "its_parts_by_ωB97M-V_kJ_per_mol": {"energy_in_a_vacuum": 120.1, "the_continuum": 14.5, "zero_point_energy": -14.2, "thermal_enthalpy": -2.8, "minus_T_times_entropy": 3.9}, "the_same_rise_by_the_structures'_B3LYP-D4_kJ_per_mol": 142.2}, "rates": [{"celsius": 25, "barrier_by_ωB97M-V_kJ_per_mol": 121.6, "log10_of_the_rate_per_second_with_1_mol_per_L_of_etchant": {"ωB97M-V": -8.5, "PBE0-D3(BJ)": -9.6, "r²SCAN-D4": -6.8, "LC-ωPBE-D3(BJ)": -8.3, "ωB97M-V in C-PCM": -6.3}}, {"celsius": 80, "barrier_by_ωB97M-V_kJ_per_mol": 122.0, "log10_of_the_rate_per_second_with_1_mol_per_L_of_etchant": {"ωB97M-V": -5.2, "PBE0-D3(BJ)": -6.1, "r²SCAN-D4": -3.8, "LC-ωPBE-D3(BJ)": -5.0, "ωB97M-V in C-PCM": -3.3}}], "net_reaction": {"about": "That bond's reaction with the neutral reagent, between separate molecules in the continuum with no explicit water, each at 1 mol/L but for water, which is pure. Against eight measured equilibria, ωB97M-V's net reactions are 28 kJ/mol (109%) too favourable for the four in which HF replaces a borate's OH, and 6 (47%) off on average for the rest.", "smiles": "O + [OH2]->[In]([Cl])([Cl])[SbH2] >> [OH][In](<-[OH2])([Cl])[Cl] + [SbH3]", "free_energy_at_25_C_kJ_per_mol": {"ωB97M-V": 65.5, "PBE0-D3(BJ)": 79.1, "r²SCAN-D4": 67.6, "LC-ωPBE-D3(BJ)": 59.5, "CCSD(T)": 64.9, "ωB97M-V in C-PCM": 66.0}, "energy_without_thermal_terms_by_ωB97M-V_kJ_per_mol": 87.7}, "other_saddles_or_held_points": {"about": "These are the structures' own B3LYP-D4 energies, with no thermal terms, above the reactants' complex. None is on the paths above.", "list": [{"between": ["the reactants' complex", "the products' complex"], "is_a_saddle": true, "energy_kJ_per_mol": 156.8, "changing_bonds_ang": ["Sb–H 1.96", "O–H 1.32"]}, {"between": ["the reactants' complex", "an intermediate with the bond whole, and no new group other than water on the metal"], "is_a_saddle": true, "energy_kJ_per_mol": 159.7, "changing_bonds_ang": ["Sb–H 1.85", "O–H 1.40"]}]}, "starts_in_the_search": 9517, "series": ["InCl₂(H₂O) bound to an element of group V, in which what changes is the group that leaves", "InCl₂(H₂O)–SbH₂ with each etchant"], "structures_ang": {"the separate cluster": ["O 0.270 -1.469 0.713", "In 0.158 0.838 0.497", "Cl -1.489 1.176 2.294", "Cl 2.294 1.158 1.666", "Sb -0.308 1.463 -2.175", "H 0.198 -1.806 1.624", "H -0.432 -1.922 0.213", "H -1.553 0.276 -2.203", "H 0.862 0.286 -2.627"], "the reactants' complex": ["O 1.686 0.127 0.497", "In 0.928 -1.716 -0.227", "Cl -0.403 -2.470 1.772", "Cl 2.960 -3.130 0.010", "Sb -0.550 -1.748 -2.584", "O -2.150 1.261 -0.856", "O 0.497 1.614 2.343", "O 0.573 1.924 -1.282", "O -1.903 0.429 1.747", "H 2.653 0.105 0.560", "H -0.379 1.716 -1.161", "H 0.862 -1.381 -3.495", "H -0.266 -3.436 -2.765", "H -2.100 0.914 0.071", "H 0.993 1.068 1.664", "H 0.543 2.524 2.014", "H -2.279 0.474 -1.407", "H 1.032 1.302 -0.667", "H -1.609 -0.503 1.756", "H -1.088 0.926 2.010"], "held point 1": ["O 1.189 -0.149 2.752", "In -0.381 0.591 1.226", "Cl 0.182 2.909 1.641", "Cl -2.179 -0.230 2.607", "Sb -1.970 -2.488 -1.501", "O 0.705 -0.346 -0.281", "O 2.898 -1.155 0.972", "O 0.137 1.513 -2.212", "O -1.915 1.210 -0.424", "H 1.972 -0.495 2.236", "H 1.530 0.536 3.350", "H -1.720 -1.799 -3.070", "H -3.139 -1.250 -1.152", "H 0.103 -1.048 -0.636", "H 2.144 -0.901 0.363", "H 3.645 -0.597 0.708", "H -0.030 1.073 -3.059", "H 0.497 0.802 -1.619", "H -1.333 1.455 -1.191", "H -2.334 0.369 -0.711"], "intermediate 1": ["O -0.076 -0.631 1.636", "In -0.623 -0.906 -0.604", "Cl -2.263 -2.657 0.039", "Cl -1.266 -0.554 -2.976", "Sb -0.946 4.018 -0.565", "O 1.121 -2.071 -0.854", "O 0.846 0.865 -0.682", "O 2.208 -2.009 1.535", "O -2.125 0.720 -0.010", "H -0.737 -1.022 2.231", "H 0.770 -1.140 1.794", "H 0.062 4.087 -1.969", "H 0.423 4.317 0.449", "H 1.880 -2.154 0.593", "H 1.369 0.886 -1.501", "H 0.376 1.742 -0.647", "H 2.190 -2.882 1.955", "H 0.886 -2.949 -1.189", "H -2.332 0.699 0.940", "H -1.762 1.640 -0.175"], "saddle 1": ["O 0.843 1.573 0.462", "In -0.405 1.028 -1.408", "Cl -0.911 3.390 -1.706", "Cl -1.733 0.081 -3.315", "Sb -0.668 -2.913 0.771", "O 1.413 0.240 -2.051", "O -1.141 1.463 2.343", "O 2.537 -0.563 0.228", "O -1.705 0.096 0.041", "H 0.261 1.584 1.262", "H 1.497 0.841 0.596", "H 0.711 -2.374 1.664", "H 0.284 -3.039 -0.663", "H 1.261 -0.344 -2.809", "H -1.536 0.922 1.618", "H -0.991 0.839 3.069", "H 1.999 -1.294 0.578", "H 2.190 -0.418 -0.697", "H -2.600 -0.037 -0.319", "H -1.306 -1.075 0.335"], "the products' complex": ["O -0.970 0.762 1.573", "In -1.584 0.657 -0.685", "Cl -3.574 2.003 -0.217", "Cl -1.872 0.279 -3.172", "Sb 2.109 -1.175 -0.511", "O 0.080 1.890 -0.957", "O 1.421 2.097 1.287", "O -0.711 -1.944 2.010", "O -1.936 -1.354 -0.236", "H -0.095 1.221 1.642", "H -0.812 -0.161 1.894", "H 3.007 0.054 -1.310", "H 3.124 -2.399 -1.175", "H 0.441 1.770 -1.848", "H 2.129 1.435 1.312", "H 1.058 2.050 0.353", "H 0.221 -2.127 1.814", "H -1.150 -1.877 1.111", "H -1.909 -1.878 -1.051", "H 1.022 -1.305 -1.832"]}, "run_times": ["search by a learned potential (OrbMol-v2) plus a model of solvation, 5 runs (11 to 20 atoms): 147 to 1,216 s each on 16 vCPUs (AMD EPYC, Intel Xeon).", "convergence of saddles, with the descents to their ends, by B3LYP-D4 in C-PCM water, in PySCF, 10 runs (20 atoms): 177 to 983 s each on 8 vCPUs (AMD EPYC, Intel Xeon).", "relaxation of the lowest candidates by B3LYP-D4 in C-PCM water, in PySCF, 6 runs (20 atoms): 86 to 479 s each on 8 vCPUs (AMD EPYC, Intel Xeon).", "vibrations by B3LYP-D4 in C-PCM water, in PySCF, 7 runs (20 atoms): 466 to 956 s each on 16 vCPUs (AMD EPYC, Intel Xeon).", "def2-TZVPD single points in PySCF, in four functionals in SMD water, and in ωB97M-V also in C-PCM and a vacuum, 16 runs (3 to 20 atoms): 18 to 863 s each on 4 vCPUs (AMD EPYC, Intel Xeon).", "search by a learned potential (OrbMol-v2) plus a model of solvation, 4 runs (3 to 9 atoms): 10 to 184 s each on 4 vCPUs (AMD EPYC).", "relaxation of the lowest candidates by B3LYP-D4 in C-PCM water, in PySCF, 5 runs (3 to 11 atoms): 12 to 146 s each on 4 vCPUs (AMD EPYC, Intel Xeon).", "vibrations by B3LYP-D4 in C-PCM water, in PySCF, 5 runs (3 to 11 atoms): 7 to 235 s each on 4 vCPUs (AMD EPYC)."]}